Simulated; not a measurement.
{"formula": "CaCu3Mn4O12", "space_group": "Im-3", "property": "a calculation that gave no result", "of": {"calculation": "magnetocrystalline anisotropy", "settings": {"functional": "r2SCAN", "self-consistent": false}}, "method": {"name": "magnetocrystalline anisotropy, for the crystal as relaxed in r²SCAN+U (U = 3 eV on Cu and 1.7 eV on Mn)", "program": "dft"}, "notes": ["The remaining notes are on the crystal's structure and ground state.", "In our tests on ten oxides and oxychlorides of divalent Cu, the gap in r²SCAN with a U missed measured ones by 0.4 eV on average, and was from 1.0 too narrow to 0.4 too wide.", "r²SCAN+U can choose the wrong magnetic order, or give one to a crystal that really has none.", "Where Cu is beyond divalent, the gap and the moments can be false: r²SCAN with a U gave both to LaCuO₃, whose films are paramagnetic metals (Wang et al., arXiv:2504.07369, 2025)."], "structure": {"cell": {"a": 7.205}, "sites": [["Ca", "2a", 0, 0, 0], ["Cu", "6b", 0, 0.5, 0.5], ["Mn", "8c", 0.25, 0.25, 0.25], ["O", "24g", 0, 0.1826, 0.3012]], "relaxed_in": "r²SCAN+U (U = 3 eV on Cu and 1.7 eV on Mn)", "starting_structure": "a calculated one from the Materials Project"}, "ground_state": {"method": "r²SCAN+U", "program": "dft", "energy_above_hull_meV_per_atom": 0, "magnetic_order": "ferrimagnetic"}, "notes_on_the_results": {"notes": ["The anisotropy is not settled, since the spins' response to spin–orbit coupling comes out unstable. An unstable response may be the method's fault, or the calculated collinear order may be no minimum.", "The remaining notes are on the crystal's structure and ground state.", "The crystal's relaxation began in space group C2/m with 20 atoms in the primitive cell, and ended within 0.03 Å of the higher symmetry of space group Im-3."]}, "run_times": {"this_calculation": ["r²SCAN single point with force-theorem magnetic anisotropy, stopped by an error, 3 runs (20 atoms, 5×5×5 k-mesh, spin-polarised): 25 to 46 s each on 16 vCPUs (AMD EPYC), summing to 1.7 min."]}}